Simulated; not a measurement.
{"material": "amorphous SiO₂/largely crystalline HfO₂ with an oxide layer of 75% Y and 25% Li", "family": "dipole layers between amorphous silica and largely crystalline hafnia", "design": {"dopant": "Li", "codopant": "Y", "share": 75}, "added_cations_1e14_per_cm2": {"Li": 1.81, "Y": 5.44}, "method": "Learned potentials made this structure. NEP89 quenched the two films, and PET-MAD relaxed them, and then, with every mass set to 25 u, melted the middle of the stack at 5000 K, held it at 3200 K for 4.5 ps, cooled it to 1400 K in 9 ps and then to 100 K, and relaxed it. r²SCAN at 500 eV (PAW, Γ point, dipole correction) then relaxed it for up to 12 steps, towards 0.12 eV/Å. Atoms tagged 0 stayed where the potentials put them, and those tagged 2 moved as one body. The undoped stacks' and crystalline oxides' values were calculated beforehand in the DFT code, with the same PAW files. A threshold shift is the vacuum step of a blank, which is the same stack with a layer of HfO₂, less this stack's.", "check_against_measurements": "This method missed its check: for six elements, differences between mean shifts were 0.32 V off, where 0.25 was allowed and predicting no change gives 0.44. That supports a large change's direction, and not its size. The other quantities are unchecked. No measured shift was compared for Li. Measured with Y alone, in other stacks: −0.14 V for 0.1 nm of its oxide, and −0.22 V for 0.7 nm (Zheng et al., IEEE Transactions on Electron Devices, 2022).", "limits": "There is no silicon channel, gate metal or fixed charge, and the layer was put at the interface by hand. The potentials have no explicit long-range electrostatics. PET-MAD's energies favour large dipoles more than r²SCAN's do, so it probably exaggerates differences between layers. The slab's free faces can set its gap. The melt's height is fixed by an assumed volume for each oxide, which the added thickness mostly repeats.", "note": "This is one small glass. Its step scatters from glass to glass by 0.6 to 1.2 V, depending on the layer, so only the mean of many is a prediction. A state's shares are as the DFT code divides it among the atoms, and another division would give other shares.", "zero_of_the_shifts": "The blank only adds HfO₂ to HfO₂, which should shift nothing, yet its vacuum step lies 0.26 ± 0.05 V from that of the stack with no layer, for an unknown cause. So the zero of these shifts is unsure by about that much, and those from the blank were mostly more negative than the measured ones.", "threshold_shift_of_all_cells_V": {"mean": -0.529, "standard_error": 0.073, "cells": 128, "mean_from_the_stack_with_no_layer": -0.265}, "r2SCAN": {"vacuum_step_hafnia_less_silica_eV": -1.88, "slab_gap_eV": 3.619, "highest_filled_state_shares": {"O": 0.95, "Si": 0.04, "Hf": 0.0, "Y": 0.01, "Li": 0.0}, "lowest_empty_state_shares": {"O": 0.47, "Si": 0.0, "Hf": 0.47, "Y": 0.06, "Li": 0.0}, "threshold_shift_V": 0.254, "largest_force_left_eV_per_angstrom": 0.096, "dopants": {"Li": {"effective_coordination_number": 2.9, "oxygen_bond_angstrom": 1.986, "share_of_its_oxygens_on_Si": 0.83, "share_of_its_oxygens_on_Hf": 0.17}, "Y": {"effective_coordination_number": 4.73, "oxygen_bond_angstrom": 2.226, "share_of_its_oxygens_on_Si": 0.59, "share_of_its_oxygens_on_Hf": 0.45}}, "Si_O_Si_bridges": 42, "oxygens_on_one_Si": 12, "O_O_bonds": 0}, "structure_from_the_learned_potentials": {"cell_angstrom": [10.5, 10.5, 29.0], "elements": "O Si O O O O O O O O O O O Si Si Si O O Si Si O O O O Si Si O Si Si O Si O Si O O O O Si O Si Si O O O Si O O O O O Si O O O O O O O Si O Si O Si O O Si Si Si Si O O O O Hf O O O Hf O O O Hf O O Hf O O Hf Hf O O Hf O O O O Hf O O O O Hf Hf O Hf O Hf Hf O Hf O O O Hf O O Hf O O Hf O O O Hf Hf O Hf O O O O Hf Hf O O Hf O O O O O Hf O O Y O Y O O O Y Y Y O O O O Li Li O Y O", "tags": "100110001110111100110010000011100110110001111101011010011110000111001100121121222111221122211111122121222221211212221121221121112212211221112221111111111111111111", "positions_angstrom": [[5.149, 9.948, 13.809], [8.002, 7.991, 6.154], [7.133, 3.147, 7.525], [7.986, 6.544, 9.601], [1.264, 6.421, 10.967], [8.863, 3.274, 5.617], [6.727, 7.056, 5.767], [1.797, 2.548, 8.604], [9.55, 7.567, 12.382], [4.889, 5.029, 13.003], [3.432, 7.644, 10.097], [3.029, 1.208, 6.69], [9.437, 8.823, 10.01], [6.655, 10.363, 13.521], [9.778, 3.517, 11.866], [4.174, 5.88, 14.165], [7.755, 9.486, 5.492], [6.931, 1.698, 5.268], [4.898, 4.673, 11.433], [0.123, 10.004, 13.683], [6.109, 5.636, 7.9], [7.339, 0.576, 7.628], [8.218, 3.019, 11.991], [2.779, 5.827, 8.506], [5.842, 5.8, 6.313], [6.678, 1.872, 8.395], [9.803, 2.257, 8.073], [6.895, 0.259, 6.07], [4.467, 8.803, 9.568], [0.657, 6.076, 13.673], [0.114, 6.31, 12.175], [10.271, 7.116, 8.285], [10.006, 3.238, 6.754], [10.082, 10.364, 12.18], [5.531, 3.171, 11.419], [5.298, 10.439, 6.072], [5.882, 5.597, 10.566], [6.899, 2.294, 11.44], [10.113, 4.796, 7.2], [2.876, 5.554, 6.906], [8.895, 7.682, 8.943], [7.17, 1.847, 9.906], [0.124, 3.23, 13.189], [4.789, 9.696, 10.853], [8.555, 8.07, 13.569], [0.023, 2.933, 10.555], [8.03, 8.326, 7.738], [3.414, 4.976, 10.857], [1.516, 6.285, 6.321], [1.39, 9.03, 13.76], [0.148, 9.774, 10.711], [4.183, 9.732, 8.237], [6.72, 0.903, 12.253], [0.881, 2.665, 6.105], [4.234, 6.1, 6.182], [7.406, 9.036, 12.876], [3.666, 7.328, 13.688], [1.62, 9.299, 11.037], [2.644, 6.222, 10.095], [3.01, 3.944, 6.712], [10.464, 6.344, 6.861], [6.355, 4.455, 5.498], [4.367, 0.51, 7.275], [9.643, 5.117, 11.684], [0.263, 0.505, 9.653], [6.4, 6.413, 9.294], [2.219, 2.569, 7.024], [7.271, 3.165, 5.912], [0.374, 2.045, 9.269], [5.812, 7.922, 9.229], [9.401, 7.14, 5.855], [5.075, 1.674, 8.178], [7.353, 2.119, 20.024], [9.128, 10.092, 23.304], [0.132, 10.028, 19.814], [5.388, 9.56, 18.575], [5.628, 8.628, 21.911], [9.161, 5.897, 19.654], [2.128, 0.851, 21.724], [2.128, 3.376, 21.912], [7.378, 0.885, 23.68], [7.272, 8.586, 18.664], [2.934, 0.798, 13.89], [5.916, 7.155, 17.939], [7.377, 7.509, 22.2], [3.876, 6.136, 23.672], [3.949, 7.216, 19.999], [3.778, 4.414, 16.722], [2.128, 10.093, 23.305], [3.879, 8.944, 23.732], [9.126, 0.845, 21.721], [5.703, 0.805, 19.558], [5.509, 4.463, 17.852], [7.477, 4.782, 19.469], [0.185, 0.798, 14.672], [7.324, 7.269, 20.152], [7.216, 3.231, 18.089], [3.878, 0.886, 23.676], [2.128, 8.626, 21.913], [2.295, 9.23, 18.83], [5.628, 6.102, 21.719], [2.353, 5.576, 19.53], [3.878, 2.261, 22.205], [9.128, 3.371, 21.916], [5.628, 4.845, 23.301], [7.375, 3.695, 23.731], [3.876, 7.512, 22.202], [0.57, 3.061, 17.925], [7.377, 8.943, 23.727], [3.856, 8.259, 18.012], [3.824, 1.432, 19.925], [0.379, 3.692, 23.731], [8.004, 4.17, 16.57], [5.629, 10.094, 23.304], [9.129, 8.622, 21.913], [0.375, 6.134, 23.681], [9.091, 0.79, 19.604], [3.036, 6.365, 17.71], [9.131, 6.095, 21.72], [1.946, 0.604, 19.566], [2.122, 6.1, 21.722], [3.878, 3.695, 23.73], [0.408, 7.18, 19.959], [0.147, 8.521, 18.426], [0.377, 7.506, 22.206], [2.393, 3.973, 18.16], [5.551, 5.784, 19.603], [7.439, 10.079, 19.975], [0.378, 8.942, 23.732], [7.377, 6.136, 23.672], [1.479, 1.293, 17.777], [2.127, 4.844, 23.304], [7.377, 2.258, 22.206], [0.184, 4.727, 19.179], [3.98, 4.666, 20.079], [0.378, 2.257, 22.205], [5.628, 3.378, 21.91], [8.897, 9.78, 17.862], [6.057, 1.628, 17.75], [0.354, 2.046, 20.045], [5.63, 0.852, 21.723], [9.128, 4.843, 23.304], [0.376, 0.883, 23.676], [3.67, 9.032, 16.246], [4.306, 0.509, 15.53], [2.88, 5.14, 14.923], [3.265, 9.44, 12.54], [8.867, 7.198, 18.11], [9.388, 9.196, 14.476], [3.648, 2.661, 15.878], [7.102, 6.042, 16.269], [1.826, 7.34, 15.055], [1.725, 2.489, 14.476], [7.21, 0.509, 14.898], [0.771, 8.118, 16.704], [0.469, 3.456, 16.037], [9.072, 2.029, 17.914], [10.228, 4.558, 14.598], [6.699, 9.685, 11.0], [5.142, 5.738, 15.476], [9.013, 0.61, 16.035], [7.975, 6.988, 14.58]]}, "structure_after_r2SCAN": {"cell_angstrom": [10.5, 10.5, 29.0], "elements": "O Si O O O O O O O O O O O Si Si Si O O Si Si O O O O Si Si O Si Si O Si O Si O O O O Si O Si Si O O O Si O O O O O Si O O O O O O O Si O Si O Si O O Si Si Si Si O O O O Hf O O O Hf O O O Hf O O Hf O O Hf Hf O O Hf O O O O Hf O O O O Hf Hf O Hf O Hf Hf O Hf O O O Hf O O Hf O O Hf O O O Hf Hf O Hf O O O O Hf Hf O O Hf O O O O O Hf O O Y O Y O O O Y Y Y O O O O Li Li O Y O", "tags": "100110001110111100110010000011100110110001111101011010011110000111001100121121222111221122211111122121222221211212221121221121112212211221112221111111111111111111", "positions_angstrom": [[5.108, 9.844, 13.778], [8.002, 7.991, 6.154], [7.133, 3.147, 7.525], [7.988, 6.544, 9.601], [1.24, 6.414, 10.917], [8.863, 3.274, 5.617], [6.727, 7.056, 5.767], [1.797, 2.548, 8.604], [9.508, 7.559, 12.256], [4.929, 4.948, 12.934], [3.463, 7.628, 10.109], [3.029, 1.208, 6.69], [9.417, 8.848, 9.969], [6.584, 10.325, 13.445], [9.691, 3.518, 11.791], [4.108, 5.804, 14.014], [7.755, 9.486, 5.492], [6.931, 1.698, 5.268], [4.879, 4.644, 11.357], [0.118, 9.966, 13.572], [6.109, 5.636, 7.9], [7.339, 0.576, 7.628], [8.121, 3.054, 11.942], [2.779, 5.827, 8.506], [5.842, 5.8, 6.313], [6.678, 1.872, 8.395], [9.803, 2.257, 8.073], [6.895, 0.259, 6.07], [4.479, 8.797, 9.552], [0.558, 6.052, 13.595], [0.062, 6.293, 12.087], [10.271, 7.116, 8.285], [10.006, 3.238, 6.754], [10.098, 10.369, 12.081], [5.45, 3.125, 11.277], [5.298, 10.439, 6.072], [5.863, 5.592, 10.531], [6.832, 2.281, 11.396], [10.113, 4.796, 7.2], [2.876, 5.554, 6.906], [8.895, 7.682, 8.943], [7.18, 1.786, 9.898], [0.012, 3.234, 13.121], [4.809, 9.708, 10.82], [8.511, 8.076, 13.428], [-0.028, 2.883, 10.533], [8.03, 8.326, 7.738], [3.378, 4.961, 10.848], [1.516, 6.285, 6.321], [1.365, 8.976, 13.65], [0.158, 9.765, 10.628], [4.183, 9.732, 8.237], [6.612, 0.925, 12.239], [0.881, 2.665, 6.105], [4.234, 6.1, 6.182], [7.372, 9.054, 12.734], [3.598, 7.232, 13.5], [1.616, 9.252, 10.943], [2.637, 6.226, 10.084], [3.01, 3.944, 6.712], [10.464, 6.344, 6.861], [6.355, 4.455, 5.498], [4.367, 0.51, 7.275], [9.594, 5.111, 11.563], [0.309, 0.48, 9.57], [6.407, 6.421, 9.281], [2.219, 2.569, 7.024], [7.271, 3.165, 5.912], [0.377, 2.029, 9.246], [5.831, 7.932, 9.218], [9.401, 7.14, 5.855], [5.075, 1.674, 8.178], [7.182, 2.058, 19.785], [8.953, 10.027, 23.061], [-0.027, 9.968, 19.616], [5.218, 9.536, 18.282], [5.453, 8.564, 21.667], [8.991, 5.856, 19.413], [1.953, 0.787, 21.481], [1.954, 3.312, 21.669], [7.204, 0.821, 23.436], [7.103, 8.545, 18.428], [2.905, 0.773, 13.724], [5.741, 7.112, 17.728], [7.202, 7.445, 21.957], [3.702, 6.071, 23.428], [3.777, 7.168, 19.76], [3.638, 4.359, 16.544], [1.954, 10.029, 23.062], [3.704, 8.879, 23.488], [8.951, 0.781, 21.478], [5.532, 0.755, 19.305], [5.359, 4.4, 17.667], [7.329, 4.725, 19.235], [0.2, 0.765, 14.542], [7.155, 7.224, 19.909], [7.061, 3.178, 17.857], [3.704, 0.821, 23.432], [1.954, 8.562, 21.67], [2.132, 9.168, 18.61], [5.454, 6.038, 21.476], [2.181, 5.531, 19.304], [3.703, 2.196, 21.962], [8.953, 3.307, 21.672], [5.454, 4.78, 23.058], [7.2, 3.631, 23.487], [3.702, 7.448, 21.959], [0.432, 3.015, 17.734], [7.202, 8.879, 23.484], [3.695, 8.199, 17.794], [3.656, 1.364, 19.689], [0.205, 3.628, 23.487], [7.858, 4.119, 16.347], [5.454, 10.03, 23.061], [8.955, 8.558, 21.669], [0.201, 6.069, 23.437], [8.93, 0.726, 19.373], [2.864, 6.31, 17.466], [8.957, 6.031, 21.476], [1.78, 0.53, 19.335], [1.948, 6.036, 21.478], [3.704, 3.63, 23.487], [0.228, 7.123, 19.731], [-0.024, 8.474, 18.205], [0.203, 7.442, 21.962], [2.241, 3.917, 17.979], [5.395, 5.73, 19.368], [7.255, 10.019, 19.738], [0.204, 8.878, 23.489], [7.203, 6.072, 23.428], [1.3, 1.212, 17.552], [1.953, 4.78, 23.06], [7.202, 2.194, 21.962], [0.002, 4.681, 18.951], [3.811, 4.641, 19.859], [0.204, 2.193, 21.961], [5.453, 3.313, 21.667], [8.763, 9.753, 17.658], [5.878, 1.588, 17.515], [0.189, 1.986, 19.817], [5.456, 0.787, 21.48], [8.954, 4.779, 23.061], [0.201, 0.819, 23.433], [3.438, 8.942, 16.027], [4.179, 0.454, 15.422], [2.804, 5.018, 14.704], [3.252, 9.38, 12.445], [8.683, 7.151, 17.866], [9.353, 9.186, 14.338], [3.528, 2.585, 15.76], [7.016, 6.018, 16.074], [1.788, 7.288, 14.938], [1.686, 2.479, 14.292], [7.169, 0.455, 14.813], [0.601, 8.04, 16.504], [0.362, 3.401, 15.859], [8.927, 2.006, 17.714], [10.136, 4.533, 14.494], [6.733, 9.702, 10.887], [5.01, 5.725, 15.37], [9.0, 0.623, 15.852], [7.888, 6.991, 14.407]]}, "run_times": ["melt and quench of 2 cells with the learned potential PET-MAD, 64 runs (162 atoms): 1,920 to 5,790 s each on 4 vCPUs (AMD EPYC, Intel Xeon).", "r²SCAN relaxation, 128 runs (162 atoms): 92 to 1,271 s each on 16 vCPUs (AMD EPYC, Intel Xeon).", "HSE06 single point, 4 runs (162 atoms): 438 to 804 s each on 16 vCPUs (AMD EPYC, Intel Xeon)."]}